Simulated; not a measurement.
{"formula": "YCu12", "space_group": "I4/mmm", "property": "optical response and colour of a metal", "method": {"name": "r²SCAN", "program": "dft", "known_error": "In our tests on 21 metals, its reflectance near 633 nm missed the measured one by 4 percentage points in the median, but by 19 to 28 in copper, TiN and AuAl₂, and in an earlier test by 38 in VN."}, "notes": ["The spectrum is that of independent particles, without local fields or spin–orbit coupling. The free electrons' damping isn't calculated, but taken as 0.1 eV. The transitions between bands are smeared by 0.1 eV, and their lifetimes, which would smooth peaks and dips, are left out.", "A reflectance is a flat surface's at normal incidence, and the colour is that of its mirror reflection in daylight. They and ε are means over polarisations. The film is free-standing and has that mean ε, and the sunlight is AM1.5G. The sphere is far smaller than the wavelength, and a value for a range is a mean over photon energy.", "r²SCAN puts the filled d bands of Cu too high, so any transitions from them begin too low, in a true metal by some tenths of an eV.", "The lowest plasmon is taken as the first energy at which ε₁ rises through zero with an ε₂ under 2, or under 5 if that zero is sharp. The strongest peak of energy loss can lie far higher. Over 8 eV ε₁ often grazes zero, so the plasmon can be many eV wide, and another zero could have counted. Its energy hasn't been tested against measurement."], "structure": {"cell": {"a": 8.376, "c": 4.783}, "sites": [["Y", "2a", 0, 0, 0], ["Cu", "8f", 0.25, 0.25, 0.25], ["Cu", "8i", 0.3558, 0, 0], ["Cu", "8j", 0.2761, 0.5, 0]], "relaxed_in": "r²SCAN", "starting_structure": "a calculated one, made by putting other elements into a structure from the Materials Project or the Crystallography Open Database and relaxing it with the learned potential PET-OMat"}, "values": {"unscreened_plasma_energy_of_free_electrons_eV": 5.17, "least_unscreened_plasma_energy_over_polarisations_eV": 4.16, "polarisation_of_plasmon_and_onset": "across c", "lowest_plasmon_eV": 11.29, "interband_onset_eV": null, "reflectance_percent": {"450 nm": 57, "550 nm": 60, "633 nm": 68, "650 nm": 71}, "permittivity_at_633_nm": {"ε1": -10, "ε2": 11}, "interband_ε2": {"0.5 eV": 151, "0.75 eV": 88, "1 eV": 37, "1.25 eV": 23, "1.5 eV": 14, "2 eV": 11, "3 eV": 12, "5 eV": 4.5}, "plasmonic_quality_−ε1/ε2_at_633_nm": 0.9, "colour_CIELAB": {"L*": 82, "a*": 3, "b*": 4, "C*": 5}, "sunlight_absorbed_by_an_opaque_piece_percent": 26, "daylight_through_a_10_nm_film_percent": 31, "width_of_hyperbolic_range_eV": 0.0, "absorption_of_a_small_sphere_in_water_um2_per_um3": {"400 to 700 nm": 20, "700 to 1350 nm": 2.6}, "mean_interband_ε2_from_800_to_2500_nm": 56}, "ground_state": {"method": "r²SCAN", "program": "dft", "energy_above_hull_meV_per_atom": 15, "magnetic_order": "none"}, "notes_on_the_results": {"notes": ["The free electrons' plasma energy is 5.17 eV (5.6 across c and 4.2 along c). The plasmon is given for light polarised across c, where the crystal conducts best. That polarisation's ε₁ first rises through zero at 7.84 eV, but with an ε₂ of 2.0 that is too damped to count as a plasmon. With such a loss a zero counts only if its width is under a fifth of its energy, and this one's width is 3.84 eV. The lowest zero that is sharp, or has little loss, is the plasmon at 11.29 eV.", "For light polarised across c, the ε₂ of the transitions between bands is already over 1 at 0.3 eV, the lowest energy that is looked at, so no onset is given. A clear window, in which it stays under 1 just above the plasmon, is looked for only where the plasmon lies under 5 eV.", "At 633 nm, depending on the polarisation, it reflects 70% across c and 65% along c, a contrast of 4 points by the unrounded values.", "The absorption of a small sphere of it in water has no strong, clear peak between 0.5 and 5 eV, but rises to 100 μm² per μm³ by 5 eV. The sphere's plasmon needs ε₁ near −3.5 and a small ε₂.", "From 7.85 eV to 8 eV, the highest that is looked at, ε₁ is negative for one polarisation and positive for another. But to count as hyperbolic it has to be larger in size than ε₂ in both, and no such range is 0.05 eV wide. Within that stretch it comes nearest at 7.99 eV, where ε is 0.17 + 2.0i across c and −0.30 + 1.6i along c."]}, "run_times": {"this_property": ["r²SCAN single point with independent-particle optics (13 atoms, 360 k-points, 180 bands, k·p interpolation between the k-points): 1.7 min on 4 vCPUs (AMD EPYC)."]}}